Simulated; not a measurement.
{"title": "The binding of Ta–O pairs in Cu", "host": {"structure": "face-centred cubic", "space_group": "Fm-3m (225)", "sites_in_the_supercell": 108, "its_shortest_side_Å": 10.7}, "method": "Plane-wave PAW DFT in VASP 6.6.1, at 0 K and with no zero-point energy, in one periodic supercell of the ideal crystal. The learned potential PET-MAD proposed starts, and r²SCAN relaxed them. PBEsol and RPBE are single points on those structures, scaled to each one's own volume, and might themselves prefer others. All three share r²SCAN's corrections for a denser k-mesh and for elastic images. Relaxations were at a fixed lattice, at 420 eV on a 2×2×2 shifted mesh. The pairs' began shaken, and any symmetry that they nearly ended with was then made exact. The guests' values are from final single points at 500 eV, on a 4×4×4 shifted mesh, with Gaussian smearing of 0.2 eV extrapolated to none. The denser mesh is 6×6×6 shifted, with r²SCAN's density held, so VASP warns of its stress and forces, which aren't used. The potential relaxed 33 placings of the pair, and r²SCAN 3 of those: the nearest few, and the potential's lowest. So a lower form, or a bound one further apart, can have been missed. Of the forms that the potential's lowest led to, 1 lay over 0.12 eV above r²SCAN's lowest at the relaxations' settings, and went no further. Sites are compared without the correction for images, with a replaced atom going to the bulk. Alone, Ta was relaxed with spin. No lone moment over 0.15 μB lasted, and the pairs ran without spin. A run with spin began with a few cycles of PBEsol+U, which aren't meant to converge, so that its moments started full. No value has a U.", "definitions": "A binding energy is the total energy of the two lone guests' cells, less that of the pair's cell and the perfect one, so it's positive where they attract. It's corrected for each cell's elastic energy with its periodic images, by point dipoles in an anisotropic continuum, from r²SCAN's stresses and stiffness in all three methods. Each guest is on the site that r²SCAN found lowest for it alone, of those listed as tried, and may shift in a pair. Only the lowest place of each sort is given, and another, such as a second kind of void, can lie within 0.03 eV. The host lacks only the atoms that the guests replace. No further vacancy, antisite or third guest takes part, and nothing precipitates, though any of those may lie far lower. Spins are collinear, with no spin–orbit coupling. A relaxation volume is that by which the free crystal would swell, and a moment is that in the atom's own sphere. A guest's neighbours are the host's atoms up to 0.35 Å beyond its nearest. A lone guest's offset of under 0.1 Å from its site may only be left from a shaken start.", "lab_check": "Pairs of a substitutional and an interstitial guest missed our mark against measurements. For O with Ti, V and Ta in Nb, r²SCAN binds too weakly by 0.19, 0.14 and 0.24 eV (27, 25 and 80%), so its mean error is 37% of their mean binding, where the mark was 30%. The signs and the order are right. Those measurements (Lauf and Altstetter, Acta Metall. 27, 1979) rest on a model of trapping in alloys of a few per cent. No other host, and no interstitial but O, was checked.", "known_errors": "The cell's size is probably the largest error. Going from 108 to 256 atoms moved r²SCAN's binding energy of the closest pair by 0.004 eV (2%) for Al–Al in Cu and 0.005 (10%) for Cu–Cu in Al, but by 0.08 (48%) for Ti–O in Al, whose greatest fell by 0.06 (60%). So one of under about 0.1 eV may be the cell's, even where the methods agree. Relaxing at the coarser settings can leave 0.02 eV, which is 20% of a weak binding of 0.1 eV. In five cases, denser meshes moved r²SCAN's by up to 0.024 eV (at most 14% of a case's largest), and the other two methods', with the shared correction, by up to 0.04 (at most 42%). In two, a higher cutoff with harder datasets moved them by up to 0.008 eV (5%). Those tests moved a lone guest's relaxation volume by up to 1.3 Å³ (20%). A harder search with the same potential, from another seed, found no lower pair in 6 of 6 cases. All these tests were in Al or Cu, but for one of the self-consistent mesh in Mo. Halving the smearing moves a binding energy by 0.005 eV on average (5% of a weak one), and by up to 0.025. No second code has repeated these values.", "host's_volume_per_atom_Å³": {"r²SCAN": 11.39, "PBEsol": 11.31, "RPBE": 12.41}, "lone_guests_in_r²SCAN": {"Ta": {"site": "in place of Cu", "neighbours_Å": "12 Cu at 2.59", "off_its_site_Å": 0.0, "Bader_charge": 1.16, "moment_μB": 0.0, "relaxation_volume_Å³": 7.9, "principal_elastic_dipoles_eV": [8.1, 8.1, 8.1]}, "O": {"site": "between the sites", "other_sites_tried_eV_above_it": {"off-centre in a vacancy of Cu": 0.25}, "neighbours_Å": "6 Cu at 1.97", "Bader_charge": -1.14, "relaxation_volume_Å³": 11.6, "principal_elastic_dipoles_eV": [11.8, 11.8, 11.8]}}, "pairs": [{"distance_Å": 1.91, "binding_energy_eV": {"r²SCAN": 1.006, "PBEsol": 0.993, "RPBE": 1.043}, "of_which_the_corrections_eV": {"for_images": 0.047, "to_the_densest_mesh": -0.012}, "r²SCAN": {"shared_neighbours": 4, "change_in_relaxation_volume_Å³": 0.6, "host's_largest_move_Å": 0.24, "Ta": {"neighbours_Å": "4 Cu at 2.56, 4 Cu at 2.62, 4 Cu at 2.78", "off_its_site_Å": 0.09, "Bader_charge": 1.4}, "O": {"neighbours_Å": "1 Cu at 1.98, 4 Cu at 2.03", "Bader_charge": -1.17}}}, {"distance_Å": 4.13, "binding_energy_eV": {"r²SCAN": 0.065, "PBEsol": 0.054, "RPBE": 0.073}, "of_which_the_corrections_eV": {"for_images": 0.035, "to_the_densest_mesh": -0.016}, "r²SCAN": {"shared_neighbours": 1, "change_in_relaxation_volume_Å³": 0.1, "host's_largest_move_Å": 0.23, "Ta": {"neighbours_Å": "1 Cu at 2.53, 1 Cu at 2.56, 2 Cu at 2.57, 4 Cu at 2.59, 4 Cu at 2.61", "off_its_site_Å": 0.05, "Bader_charge": 1.17}, "O": {"neighbours_Å": "1 Cu at 1.93, 1 Cu at 1.95, 2 Cu at 1.97, 1 Cu at 1.98, 1 Cu at 1.99", "Bader_charge": -1.15}}}], "greatest_binding_energy_of_these_eV": {"r²SCAN": 1.006, "PBEsol": 0.993, "RPBE": 1.043}, "the_methods'_agreement": {"the_closest_form": "attracts in r²SCAN, PBEsol and RPBE", "each_method's_lowest_form": "attracts in r²SCAN, PBEsol and RPBE", "methods_that_prefer_another_form_than_r²SCAN's_by_over_0.02_eV": "none"}, "pairing_constant": {"about": "The number of pairs over the product of the lone guests' numbers, all three counted per host atom, in a dilute solution at equilibrium. It's summed over the listed forms that bind, each by its number of orientations, and has no vibrational or magnetic entropy, so it's good only to an order of magnitude at best. It's less sure where a lone guest rattles on its site, as F does in Cu, whose 24 orientations could as well count as one. The guests may not move fast enough to reach it.", "log10_at_100_°C": {"r²SCAN": 14.4, "PBEsol": 14.2, "RPBE": 14.9}, "log10_at_400_°C": {"r²SCAN": 8.3, "PBEsol": 8.2, "RPBE": 8.6}}, "atoms_near_r²SCAN's_lowest_pair_Å": "Ta 0.00 0.00 0.00; O 0.00 0.00 1.91; Cu 0.00 0.00 3.89; Cu 2.03 0.00 1.90; Cu -2.03 0.00 1.90; Cu 0.00 2.03 1.90; Cu 0.00 -2.03 1.90; Cu 1.87 0.00 -1.76; Cu -1.87 0.00 -1.76; Cu 0.00 1.87 -1.76; Cu 0.00 -1.87 -1.76; Cu 1.85 1.85 0.05; Cu -1.85 1.85 0.05; Cu 1.85 -1.85 0.05; Cu -1.85 -1.85 0.05; Cu 1.81 1.81 3.69; Cu -1.81 1.81 3.69; Cu 1.81 -1.81 3.69; Cu -1.81 -1.81 3.69", "run_times": ["a reference's energy against its size, by r²SCAN in VASP (1 atoms): 138 s on 32 vCPUs (AMD EPYC).", "a reference's energy against its size, by PBEsol in VASP (1 atoms): 50 s on 32 vCPUs (AMD EPYC).", "a reference's energy against its size, by RPBE in VASP (1 atoms): 55 s on 32 vCPUs (AMD EPYC).", "a relaxation by r²SCAN at the quick settings, in VASP, 9 runs (108 to 109 atoms): 539 to 4,683 s each on 32 vCPUs (AMD EPYC, Intel Xeon).", "the strained host, for its stiffness, by r²SCAN in VASP, 6 runs (1 atoms): 391 to 592 s each on 32 vCPUs (AMD EPYC).", "tests of the perfect cell for a distortion and a moment, by r²SCAN in VASP (108 atoms): 4,659 s on 32 vCPUs (AMD EPYC).", "a single point by r²SCAN at the final settings, and on a denser mesh with its density held, in VASP, 6 runs (108 to 109 atoms): 1,331 to 7,402 s each on 32 vCPUs (AMD EPYC).", "a search with the learned potential PET-MAD, 6 runs: 27 to 116 s each on 8 vCPUs (AMD EPYC, Intel Xeon).", "a single point by PBEsol at the final settings, in VASP, 5 runs (108 to 109 atoms): 366 to 1,944 s each on 32 vCPUs (AMD EPYC, Intel Xeon).", "a single point by RPBE at the final settings, in VASP, 5 runs (108 to 109 atoms): 449 to 2,426 s each on 32 vCPUs (AMD EPYC)."]}